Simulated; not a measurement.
{"formula": "Sc2Rh2Ga3", "space_group": "C2/m", "property": "optical response and colour of a metal", "method": {"name": "r²SCAN", "program": "dft", "known_error": "In our tests on 21 metals, its reflectance near 633 nm missed the measured one by 4 percentage points in the median, but by 19 to 28 in copper, TiN and AuAl₂, and in an earlier test by 38 in VN."}, "notes": ["The spectrum is that of independent particles, without local fields or spin–orbit coupling. The free electrons' damping isn't calculated, but taken as 0.1 eV. The transitions between bands are smeared by 0.1 eV, and their lifetimes, which would smooth peaks and dips, are left out.", "A reflectance is a flat surface's at normal incidence, and the colour is that of its mirror reflection in daylight. They and ε are means over polarisations. The film is free-standing and has that mean ε, and the sunlight is AM1.5G. The sphere is far smaller than the wavelength, and a value for a range is a mean over photon energy.", "The lowest plasmon is taken as the first energy at which ε₁ rises through zero with an ε₂ under 2, or under 5 if that zero is sharp. The strongest peak of energy loss can lie far higher. Over 8 eV ε₁ often grazes zero, so the plasmon can be many eV wide, and another zero could have counted. Its energy hasn't been tested against measurement."], "values": {"unscreened_plasma_energy_of_free_electrons_eV": 3.98, "least_unscreened_plasma_energy_over_polarisations_eV": 3.48, "polarisation_of_plasmon_and_onset": "in the direction in which the crystal conducts best", "lowest_plasmon_eV": 14.92, "interband_onset_eV": null, "reflectance_percent": {"450 nm": 45, "550 nm": 45, "633 nm": 51, "650 nm": 53}, "permittivity_at_633_nm": {"ε1": -1.2, "ε2": 14}, "interband_ε2": {"0.5 eV": 63, "0.75 eV": 43, "1 eV": 35, "1.25 eV": 27, "1.5 eV": 20, "2 eV": 14, "3 eV": 14, "5 eV": 9.2}, "plasmonic_quality_−ε1/ε2_at_633_nm": 0.09, "colour_CIELAB": {"L*": 74, "a*": 2, "b*": 1, "C*": 2}, "sunlight_absorbed_by_an_opaque_piece_percent": 43, "daylight_through_a_10_nm_film_percent": 31, "width_of_hyperbolic_range_eV": 0.0, "absorption_of_a_small_sphere_in_water_um2_per_um3": {"400 to 700 nm": 16, "700 to 1350 nm": 5.7}, "mean_interband_ε2_from_800_to_2500_nm": 35}, "structure": {"cell": {"a": 9.286, "b": 4.124, "c": 6.533, "beta": 110.71}, "sites": [["Sc", "4i", 0.3492, 0, 0.2238], ["Rh", "4i", 0.3622, 0, 0.7989], ["Ga", "2a", 0, 0, 0], ["Ga", "4i", 0.1256, 0, 0.4495]], "relaxed_in": "r²SCAN", "starting_structure": "a calculated one from the Alexandria database"}, "ground_state": {"method": "r²SCAN", "program": "dft", "energy_above_hull_meV_per_atom": 54, "magnetic_order": "none"}, "notes_on_the_results": {"notes": ["The free electrons' plasma energy is 3.98 eV (4.5 along b, 3.9 at 33° from c and 3.5 at 54° from a). The plasmon is given for light polarised in the direction in which the crystal conducts best. That polarisation's ε₁ first rises through zero at 2.42 eV, but with an ε₂ of 12 that is too damped to count as a plasmon. The lowest zero that is sharp, or has little loss, is the plasmon at 14.92 eV.", "For light polarised in the direction in which the crystal conducts best, the ε₂ of the transitions between bands is already over 1 at 0.3 eV, the lowest energy that is looked at, so no onset is given. A clear window, in which it stays under 1 just above the plasmon, is looked for only where the plasmon lies under 5 eV.", "At 633 nm, by axis, ε is −4.9 + 13i along b, −1.2 + 12i at 11° from c and 2.5 + 17i at 31° from a. Depending on the polarisation, the reflectance runs from 46 to 56%, a contrast of 10 points.", "The absorption of a small sphere of it in water has no strong, clear peak between 0.5 and 5 eV, but rises to 56 μm² per μm³ by 5 eV. The sphere's plasmon needs ε₁ near −3.5 and a small ε₂.", "From 0.81 eV to 2.42 eV, ε₁ is negative for one polarisation and positive for another, and that is the widest of several such stretches. But to count as hyperbolic it has to be larger in size than ε₂ in both, and no such range is 0.05 eV wide. Within that stretch it comes nearest at 2.05 eV, where ε is −3.5 + 13i along b and 4.5 + 17i nearly perpendicular to the bc plane."]}, "run_times": {"this_property": ["r²SCAN single point with independent-particle optics (7 atoms, 525 k-points, 105 bands, k·p interpolation between the k-points): 2.1 min on 4 vCPUs (AMD EPYC)."]}}